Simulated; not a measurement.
{"formula": "Cs3SrPu2Cl9", "space_group": "P-3m1", "property": "relaxed structure and formation energy", "method": {"name": "r²SCAN+rVV10", "program": "dft", "known_error": "On compounds of Pa to Cm in our tests, with or without rVV10, it missed over 50 measured formation enthalpies by 0.07 to 0.08 eV per atom and 147 volumes by 2.2% on average."}, "notes": ["A learned potential took the relaxation's first steps, and DFT finished it. No distortion of lower symmetry was looked for, except any that an order of spins or orbitals brings, so the crystal may be unstable against one.", "The hull is built from a list of measured and predicted phases of these elements, in the same method. Most of those were relaxed by a learned potential and then loosely by DFT, which in a few left the potential's cell as it was.", "In our tests the cohesive energies of Th to Cm missed by up to 1 eV per atom.", "The density takes Pu's mass number as 244.", "A label such as Cs1 counts that element's sites, in the structure's order.", "Our list of phases has no other structure of this formula, so none was compared.", "A partly filled 5f shell has several states in r²SCAN, and a calculation can end in one that is up to 0.1 eV per atom above the lowest, with another gap and another ranking of the magnetic orders. In our tests, r²SCAN's volumes for metals with moments on plutonium ran from 6% too small to 10% too large. In our tests, r²SCAN put plutonium's dihalides, Pu₂Cl₅ and Pu₂Br₅ 50 to 150 meV per atom below mixtures of the metal and the trihalide. That is doubtful, since a study of the phase diagram of Pu and PuCl₃ found no lower chloride (Los Alamos report LADC-5728).", "The moments on plutonium are the spins alone, without the orbital moment, which opposes the spin and is usually as large or larger. The real moments on plutonium, and their order, may be quite different, and in many such metals they vanish. With five 5f electrons plutonium's real moment is about 1 μB at most, and with six it is zero, so a larger spin here doesn't mean a larger real moment.", "Plutonium has no stable isotope, so this crystal is radioactive.", "Without a U, r²SCAN+rVV10 can turn an insulating oxide or halide with moments into a metal.", "r²SCAN+rVV10 can give a metal moments that are too large, or that the real one lacks, and can choose the wrong order."], "caution": "Some of these results are doubtful; see the notes after them.", "values": {"formation_energy_eV_per_atom": -2.414, "energy_above_hull_meV_per_atom": 50, "cohesive_energy_eV_per_atom": 3.98, "band_gap_eV": 0.0, "states_at_fermi_level_per_eV_per_atom": 0.04, "unenhanced_sommerfeld_coefficient_mJ_per_K2_per_mol_of_atoms": 0.09, "density_g_per_cm3": 4.08, "volume_Å3_per_atom": 35.09, "magnetic_order": "ferromagnetic", "kind_of_order_is_decided_in_this_method": false, "net_moment_μB_per_formula_unit": 12.0, "formation_energy_with_spin_orbit_eV_per_atom": -2.37, "band_gap_with_spin_orbit_eV": 0.0, "states_at_fermi_level_with_spin_orbit_per_eV_per_atom": null, "dimensions_of_bonding": 3, "is_polar": false, "nearest_neighbours_Å": {"Pu–Cl": 2.79, "Sr–Cl": 2.81, "Cs–Cl": 3.92}, "neighbours": {"Cs1": "12 Cl (6 at 3.92 and 6 at 3.97 Å) [CsCl₁₂ cuboctahedron]", "Cs2": "12 Cl (3 at 3.92, 6 at 3.97 and 3 at 4.01 Å) [CsCl₁₂ cuboctahedron]", "Sr": "6 Cl at 2.81 Å [SrCl₆ octahedron]", "Pu": "6 Cl (3 at 2.79 and 3 at 2.80 Å) [PuCl₆ octahedron]", "Cl1": "2 Pu at 2.79 Å (180° apart) and 4 Cs (2 at 3.92 and 2 at 3.97 Å)", "Cl2": "1 Pu at 2.80 Å, 1 Sr at 2.81 Å and 4 Cs (1 at 3.92, 2 at 3.97 and 1 at 4.01 Å)"}, "lowest_mixture_of_other_formulas": [{"formula": "Pu2Cl5", "space_group": "C2/c", "share_of_atoms": 0.373, "formation_energy_eV_per_atom": -2.505, "structure_is_from": "OQMD"}, {"formula": "CsCl", "space_group": "Pm-3m", "share_of_atoms": 0.333, "formation_energy_eV_per_atom": -2.341, "structure_is_from": "the Materials Project"}, {"formula": "CsSr2Cl5", "space_group": "P2_1/c", "share_of_atoms": 0.267, "formation_energy_eV_per_atom": -2.806, "structure_is_by_analogy": true}, {"formula": "Pu", "share_of_atoms": 0.027}], "energy_above_that_mixture_meV_per_atom": 50}, "structure": {"cell": {"a": 7.935, "c": 9.655}, "sites": [["Cs", "1a", 0, 0, 0], ["Cs", "2d", "1/3", "2/3", 0.329], ["Sr", "1b", 0, 0, 0.5], ["Pu", "2d", "1/3", "2/3", 0.8347], ["Cl", "3e", 0.5, 0, 0], ["Cl", "6i", 0.1662, 0.8338, 0.6696]], "relaxed_in": "r²SCAN+rVV10", "before_relaxation": {"source": "a calculated one from the Alexandria database", "space_group": "P-3m1", "cell": {"a": 8.007, "c": 9.807}, "sites": [["Cs", "1a", 0, 0, 0], ["Cs", "2d", "1/3", "2/3", 0.3324], ["Sr", "1b", 0, 0, 0.5], ["Pu", "2d", "1/3", "2/3", 0.8387], ["Cl", "3e", 0.5, 0, 0], ["Cl", "6i", 0.168, 0.832, 0.6696]]}}, "notes_on_the_results": {"notes": ["The values with spin–orbit coupling rest on a further run, with no atom moved and the spins started along c. All the others leave it out. With Pa to Cm we haven't tested the coupling's effect on the formation energy against measurement, and it can differ much between functionals and between programs. The states vary steeply with energy near the Fermi level, so their average can be far from the density at that level itself.", "The states at the Fermi level are averaged over about 0.1 eV. Its bands overlap so little that this average may be what gives it most of them, so they and the Sommerfeld coefficient are only rough.", "Through its 6 Cl, Sr shares corners with 6 Pu. Through its 6 Cl, Pu shares corners with 3 Sr and 3 Pu (Pu–Cl–Pu 180°). That count leaves out Cs.", "The formation energy is relative to bcc Cs, fcc Sr (ferromagnetic in r²SCAN+rVV10, unlike the real metal; the moments lower that metal by about 8 meV per Sr atom), distorted δ-Pu (not its usual form, antiferromagnetic in r²SCAN+rVV10, unlike the real metal) and Cl₂ molecules.", "The magnetic order is undecided, since the lowest states are too close to rank with confidence.", "Any gap is under 0.05 eV, as the valence and conduction bands touch or nearly do. They are at most 0.04 eV apart. DFT can miss strong correlation in the 5f bands of plutonium, so the real states at the Fermi level may be quite different.", "With spin–orbit coupling it has no gap, as the valence and conduction bands, of both spins together, touch."]}, "run_times": {"relaxation_and_ground_state": ["The learned potential PET-OMat, first guess at the structure, which DFT may not use (15 atoms): 6 s on 4 vCPUs (AMD EPYC).", "r²SCAN+rVV10 single point, 3 runs (15 atoms, spin-polarised): from 68 s (36 k-points, light settings) to 2.1 min (18 k-points) on 4 vCPUs (Intel Xeon), summing to 4.4 min.", "r²SCAN+rVV10 single point, 7 runs (spin-polarised, light settings): from 22 s (15 atoms, 4×4×4 k-mesh) to 93 s (30 atoms, 32 k-points) on 16 vCPUs (Intel Xeon), summing to 5.9 min.", "r²SCAN+rVV10 relaxation, 4 runs (spin-polarised): from 1.7 min (15 atoms, 240 k-points, 2 steps) to 3.9 min (30 atoms, 144 k-points, 2 steps) on 16 vCPUs (Intel Xeon), summing to 11 min.", "r²SCAN+rVV10 single point with band energies, 4 runs (15 atoms, 288 k-points, spin-polarised): from 1.7 min (bands at 36 k-points) to 2.5 min (bands at 84 k-points) on 16 vCPUs (Intel Xeon), summing to 7.8 min.", "r²SCAN+rVV10 single point with density of states (15 atoms, 36 k-points, 288-point k-mesh for the density of states, spin-polarised): 51 s on 16 vCPUs (Intel Xeon).", "r²SCAN+rVV10+SOC single point with density of states (15 atoms, 36 k-points, 288-point k-mesh for the density of states): 5.2 min on 16 vCPUs (Intel Xeon).", "r²SCAN+rVV10+SOC single point with band energies (15 atoms, 36 k-points, bands at 14 k-points): 3.9 min on 16 vCPUs (Intel Xeon).", "Together these used 9.5 vCPU-hours."]}}